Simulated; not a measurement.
{"formula": "InClF2", "space_group": "P4_2/mnm", "property": "relaxed structure and formation energy", "method": {"name": "r²SCAN", "program": "dft", "known_error": "On oxides and halides in our tests, it missed measured formation enthalpies by 0.07 eV per atom and volumes by 1% on average. Its competing phases and elements may have used any of our builds. Put on one zero, their energies agreed within 0.13 meV per atom in nine of ten, but about one magnetic run in fifty ended in another state."}, "notes": ["A learned potential took the relaxation's first steps, and DFT finished it. No distortion of lower symmetry was looked for, except any that an order of spins or orbitals brings, so the crystal may be unstable against one.", "The hull is built from a list of measured and predicted phases of these elements, in the same method. Most of those were relaxed by a learned potential and then loosely by DFT, which in a few left the potential's cell as it was.", "The formation energy is relative to tetragonal In, Cl₂ molecules and F₂ molecules.", "The gap of a halide in r²SCAN is typically 25 to 35% too narrow, by our tests."], "structure": {"cell": {"a": 5.134, "c": 10.736}, "sites": [["In", "4e", 0, 0, 0.1726], ["Cl", "4f", 0.2324, 0.2324, 0], ["F", "8j", 0.2132, 0.2132, 0.3035]], "relaxed_in": "r²SCAN", "before_relaxation": {"source": "a calculated one, made by putting other elements into a structure from the Materials Project or the Crystallography Open Database and relaxing it with the learned potential PET-OMat", "space_group": "P4_2/mnm", "cell": {"a": 5.233, "c": 10.863}, "sites": [["In", "4e", 0, 0, 0.1732], ["Cl", "4f", 0.2278, 0.2278, 0], ["F", "8j", 0.213, 0.213, 0.3042]]}}, "values": {"formation_energy_eV_per_atom": -2.325, "energy_above_hull_meV_per_atom": 11, "cohesive_energy_eV_per_atom": 3.69, "band_gap_eV": 3.38, "gap_is_direct": false, "least_direct_gap_eV": 3.61, "density_g_per_cm3": 4.42, "volume_Å3_per_atom": 17.68, "magnetic_order": "none", "dimensions_of_bonding": 3, "is_polar": false, "nearest_neighbours_Å": {"In–F": 2.09, "In–Cl": 2.51}, "neighbours": {"In": "4 F (2 at 2.09 and 2 at 2.10 Å) and 2 Cl at 2.51 Å [InF₄Cl₂ octahedron, angles 85 to 96°]", "Cl": "2 In at 2.51 Å (95° apart)", "F": "2 In at 2.09 and 2.10 Å (145° apart)"}, "shortest_distances_of_other_pairs_Å": {"In–In": 3.71}, "lowest_mixture_of_other_formulas": [{"formula": "InF3", "space_group": "R-3c", "share_of_atoms": 0.667, "formation_energy_eV_per_atom": -2.804, "structure_is_from": "the Materials Project"}, {"formula": "InCl3", "space_group": "C2/m", "share_of_atoms": 0.333, "formation_energy_eV_per_atom": -1.399, "structure_is_by_analogy": true}], "energy_above_that_mixture_meV_per_atom": 11}, "notes_on_the_results": {"notes": ["Through its 2 Cl and 4 F, In shares an edge with 1 In, and corners with 4 In (In–F–In 145°).", "Another structure of this formula, one from OQMD in space group Cc, lies 30 meV per atom above the crystal.", "No moments survive from a start with parallel spins.", "The band gap is indirect, from A to Γ. The least direct gap lies at Γ."]}, "run_times": {"relaxation_and_ground_state": ["r²SCAN single point, 2 runs (16 atoms): 9 s (128 k-points) and 13 s (75 k-points, spin-polarised) on 4 vCPUs (AMD EPYC).", "r²SCAN relaxation (16 atoms, 75 k-points, 6 steps): 16 s on 16 vCPUs (Intel Xeon).", "r²SCAN single point with band energies (16 atoms, 75 k-points, bands at 43 k-points): 5 s on 16 vCPUs (AMD EPYC).", "r²SCAN single point with band energies (16 atoms, 75 k-points, bands at 12 k-points): 5 s on 4 vCPUs (AMD EPYC).", "Together these used 7.4 vCPU-minutes."]}}